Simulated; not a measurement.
{"property": "core-level binding energies and their shifts (XPS)", "surface": "bare NiSi(010), in the setting Pnma, whose b is the shortest axis", "species": "SiCl4 (silicon tetrachloride), after a reaction on the surface. It is split into Cl3Si (bonded to the surface's Ni and Si) and Cl (bonded to the surface's Si). Within the adsorbate 1 Si–Cl bond opened.", "structure_from": "r²SCAN+rVV10 in our DFT code relaxed it, after a search with a learned potential. That search was for the whole adsorbate and met this product on the way, so other products may lie lower, and the barrier to it wasn't calculated. In that functional it lies at -2.17 eV from the clean slab and the free adsorbate.", "series": ["Core levels of the products of the adsorption of the chlorosilanes on bare NiSi(010), in the setting Pnma, whose b is the shortest axis, changing the number of Cl", "Core levels of the products of the adsorption of the methylchlorosilanes on bare NiSi(010), in the setting Pnma, whose b is the shortest axis, changing the number of Cl", "Core levels of the products of the adsorption of the compounds SiX4 on bare NiSi(010), in the setting Pnma, whose b is the shortest axis, changing the ligands", "Core levels of the products of the adsorption of the compounds MCl4 on bare NiSi(010), in the setting Pnma, whose b is the shortest axis, changing the central atom M", "Core levels of the products of the adsorption of SiCl4 on bare silicides and aluminides, changing the compound"], "slab": "The slab was cut from the bulk crystal, with 5 atomic layers. The lowest 2 are held at the bulk's places. Here its cell has 40 Ni, 41 Si and 4 Cl in all, on 1.13 nm², which makes 0.89 of the added species per nm². This five-layer slab takes a (1×2) distortion of up to 0.5 Å, which is calculated and not a measured one, and an adsorbate can change it. The clean face is metastable, as a rearranged form of a slab of 80 atoms lies about 0.1 eV lower in r²SCAN+rVV10.", "definition": "A binding energy is the energy that takes one electron out of that atom's core shell, with the other electrons relaxed and the nuclei held, as in the main line of an X-ray photoelectron spectrum (XPS). It counts from the Fermi level. For a shift from a gas, the clean face's work function is added. A shift is this line less the other, so that a positive one is a higher binding energy. Its initial-state part is the change in the depth of the shell's Kohn–Sham level without a hole, and its final-state part is the rest, which is negative where the hole is better screened. Satellites, multiplets and vibrations are left out.", "method": "Plane-wave PAW DFT in VASP 6.6.1, in r²SCAN, RPBE and PBEsol, all on that one structure, with a cutoff of 450 eV, real-space projectors, Gaussian smearing of 0.15 eV, a shifted 3×3 mesh, and the Coulomb kernel cut off across the vacuum. The PAW files are Ni, Si_GW and Cl_GW. Each energy is the difference of two self-consistent total energies, with and without the hole (ΔSCF). The hole is spherical and has no spin, and the rest of the core is frozen. The runs have no spin. The electron goes to the Fermi level. Our own classical correction, for a charge and its mirror image with the calculated dipole, takes out the repulsion of the hole's periodic images. Charges are Bader's, from critic2, and count the hole's own. They're only a rough guide to a shift, since a hole makes its atom's basin swell, and the border between two atoms of one element moves easily. So a species' gain of Bader electrons overstates what the hole draws from the slab, most of all where its atom is bonded to the surface. A bond here is a distance within about 0.4 Å of the sum of two covalent radii.", "scale": "The calculation gives only differences, so each functional is made to match one measured line of each element, which no shift depends on: Si 2p3/2 at 107.1 eV in SiH4 gas (our estimate from the 107.3 eV that Ozaki et al., 2016 give for Si 2p, which we take for the doublet's centre); Cl 2p3/2 at 207.39 eV in HCl gas (as given by Beach, 1985); Ni 2p3/2 at 852.8 eV from the Fermi level in NiAl (as given by Hsu et al., 1988).", "known_errors": "Our lab check was on faces of metals, clean and with atoms or small molecules. r²SCAN missed 19 measured shifts of the substrate's own top atoms by 0.07 eV on average, or 20% of their mean size (RPBE by 0.06 eV and PBEsol by 0.06 eV), and by 0.1 at most, and had the right sign in 15 of the 15 of 0.2 eV or more. It missed 34 binding energies by 0.20 eV on average, or 0.05% (RPBE by 0.26 eV and PBEsol by 0.27 eV), and by 0.7 at most. In a change of those from one species or surface to another it missed by 0.29 eV, or 23% of the changes' mean size. That met our own marks. It had no case like this one, with such a species on this sort of substrate, so these values' errors may be larger. The scale of Ni is set in a metallic crystal, and carries over to other materials less well. On such scales r²SCAN's binding energies of gases were off from measurements by -0.1 to +0.1 eV for Sn, -1.2 to -0.3 eV for Ti, -1.1 to -0.3 eV for Cr, +0.3 to +0.4 eV for Fe and +0.2 to +0.9 eV for Co (at most 0.3%), and no other element was tested. A distance between such a line and another element's has that error too, and shifts between like compounds should be surer. On the molecules by which we chose the PAW files, r²SCAN's shifts differed on average from those of all-electron PySCF, whose whole core relaxes, by 0.18 eV for Si (7%; 6 molecules; 0.11 eV in the final-state part alone), 0.09 eV for Cl (3%; 7 molecules; 0.03 eV in the final-state part alone) and 0.08 eV for Ni (8%; 3 molecules; 0.23 eV in the final-state part alone). In tests on Al, Cu or Ru, a line moved by 0.02 eV on average and 0.07 at most with the holes twice as far apart, at the same coverage (6 holes, in PBEsol); by 0.01 eV on average and 0.02 at most with a finer k-mesh (6 holes, in PBEsol); by 0.04 eV on average and 0.14 at most with a cutoff of 600 eV and exact projectors (6 holes, in r²SCAN). At the top of a tall species the holes' distance moved one by 0.11 eV. No thicker slab of a metal was tested. No shift of a surface species from a free molecule was checked against measurements, and such a one also has the error of the face's vacuum level. The lines are for this coverage, and include the field of the species in the other cells. In three PBEsol tests outside metals, a quarter of the coverage moved a line by 0.14 to 0.37 eV, or 14 to 27% of the species' change to the vacuum level. A line also depends on its structure: bonds 0.02 Å shorter moved one molecule's Hf 4f by 0.22 eV.", "substrate": {"about": "Its own lines are of a hole in a supercell of 96 atoms of the bulk crystal, at the slab's calculated lattice. The scales' crystals have lattices of their own, so even a pure metal's line can differ a little from the one that sets its scale.", "binding_energy_eV": {"Ni 2p3/2": {"r²SCAN": 853.74, "RPBE": 853.68, "PBEsol": 853.66}, "Si 2p3/2": {"r²SCAN": 99.57, "RPBE": 99.68, "PBEsol": 99.77}}, "clean_face's_work_function_eV": {"r²SCAN": 4.72, "RPBE": 4.54, "PBEsol": 4.73}, "work_function_with_the_species_in_r²SCAN_eV": 4.98}, "lines": [{"line": "Si 2p3/2", "atom": "Si1", "which_is": "Si in Cl3Si, bonded to 3 Cl, and to Si of the surface", "atoms_like_it_with_itself": 1, "bond_lengths_ang": {"Cl": [2.04, 2.05, 2.12], "surface Si": [2.34]}, "height_over_the_clean_face's_outermost_heavy_atom_ang": 2.2, "binding_energy_eV": {"r²SCAN": 101.98, "RPBE": 101.85, "PBEsol": 101.86}, "shifts": [{"from": "the substrate's own line", "eV": {"r²SCAN": 2.42, "RPBE": 2.17, "PBEsol": 2.09}, "initial-state_part_in_r²SCAN_eV": 1.59, "final-state_part_in_r²SCAN_eV": 0.83}, {"from": "free SiCl4's Si bonded to 4 Cl", "eV": {"r²SCAN": -3.5, "RPBE": -3.53, "PBEsol": -3.4}, "initial-state_part_in_r²SCAN_eV": -0.91, "final-state_part_in_r²SCAN_eV": -2.59}], "in_r²SCAN": {"bader_charge_without_and_with_the_hole_e": [1.74, 1.17], "species'_gain_of_bader_electrons_with_the_hole": 0.8, "correction_for_the_hole's_images_already_included_eV": -0.02}}, {"line": "Cl 2p3/2", "atom": "Cl2", "which_is": "Cl, bonded to Si of the surface", "atoms_like_it_with_itself": 1, "bond_lengths_ang": {"surface Si": [2.09]}, "height_over_the_clean_face's_outermost_heavy_atom_ang": 2.0, "binding_energy_eV": {"r²SCAN": 198.6, "RPBE": 198.6, "PBEsol": 198.61}, "shifts": [{"from": "free SiCl4's Cl bonded to Si", "eV": {"r²SCAN": -3.4, "RPBE": -3.47, "PBEsol": -3.35}, "initial-state_part_in_r²SCAN_eV": -0.71, "final-state_part_in_r²SCAN_eV": -2.69}], "in_r²SCAN": {"bader_charge_without_and_with_the_hole_e": [-0.76, -0.08], "species'_gain_of_bader_electrons_with_the_hole": 0.4, "correction_for_the_hole's_images_already_included_eV": -0.02}}, {"line": "Cl 2p3/2", "atom": "Cl3", "which_is": "Cl in Cl3Si, bonded to Si, and to Ni of the surface", "atoms_like_it_with_itself": 1, "bond_lengths_ang": {"Si": [2.12], "surface Ni": [2.53]}, "height_over_the_clean_face's_outermost_heavy_atom_ang": 2.3, "binding_energy_eV": {"r²SCAN": 199.55, "RPBE": 199.51, "PBEsol": 199.51}, "shifts": [{"from": "free SiCl4's Cl bonded to Si", "eV": {"r²SCAN": -2.44, "RPBE": -2.55, "PBEsol": -2.45}, "initial-state_part_in_r²SCAN_eV": 0.19, "final-state_part_in_r²SCAN_eV": -2.63}], "in_r²SCAN": {"bader_charge_without_and_with_the_hole_e": [-0.73, -0.09], "species'_gain_of_bader_electrons_with_the_hole": 0.52, "correction_for_the_hole's_images_already_included_eV": -0.03}}, {"line": "Cl 2p3/2", "atom": "Cl4", "which_is": "Cl in Cl3Si, bonded to Si", "atoms_like_it_with_itself": 2, "bond_lengths_ang": {"Si": [2.04]}, "height_over_the_clean_face's_outermost_heavy_atom_ang": 3.6, "binding_energy_eV": {"r²SCAN": 199.64, "RPBE": 199.61, "PBEsol": 199.57}, "shifts": [{"from": "free SiCl4's Cl bonded to Si", "eV": {"r²SCAN": -2.35, "RPBE": -2.46, "PBEsol": -2.39}, "initial-state_part_in_r²SCAN_eV": -0.32, "final-state_part_in_r²SCAN_eV": -2.03}], "in_r²SCAN": {"bader_charge_without_and_with_the_hole_e": [-0.73, -0.04], "species'_gain_of_bader_electrons_with_the_hole": 0.57, "range_of_the_like_atoms'_initial-state_shifts_from_this_one_eV": [0.0, 0.09], "correction_for_the_hole's_images_already_included_eV": -0.11}}, {"line": "Ni 2p3/2", "atom": "Ni5", "which_is": "surface Ni bonded to 4 Si, and to Cl of the species", "atoms_like_it_with_itself": 1, "bond_lengths_ang": {"Si": [2.24, 2.25, 2.28, 2.38], "species Cl": [2.53]}, "height_over_the_clean_face's_outermost_heavy_atom_ang": 0.1, "binding_energy_eV": {"r²SCAN": 852.85, "RPBE": 852.81, "PBEsol": 852.81}, "shifts": [{"from": "the substrate's own line", "eV": {"r²SCAN": -0.89, "RPBE": -0.87, "PBEsol": -0.86}, "initial-state_part_in_r²SCAN_eV": -0.88, "final-state_part_in_r²SCAN_eV": -0.01}], "in_r²SCAN": {"bader_charge_without_and_with_the_hole_e": [-0.37, 0.02], "correction_for_the_hole's_images_already_included_eV": 0.0}}, {"line": "Si 2p3/2", "atom": "Si6", "which_is": "surface Si bonded to 4 Ni and Si, and to Si of the species", "atoms_like_it_with_itself": 1, "bond_lengths_ang": {"Ni": [2.27, 2.36, 2.41, 2.43], "Si": [2.48], "species Si": [2.34]}, "height_over_the_clean_face's_outermost_heavy_atom_ang": 0.1, "binding_energy_eV": {"r²SCAN": 99.17, "RPBE": 99.28, "PBEsol": 99.39}, "shifts": [{"from": "the substrate's own line", "eV": {"r²SCAN": -0.4, "RPBE": -0.4, "PBEsol": -0.37}, "initial-state_part_in_r²SCAN_eV": -0.44, "final-state_part_in_r²SCAN_eV": 0.04}], "in_r²SCAN": {"bader_charge_without_and_with_the_hole_e": [0.51, -0.72], "correction_for_the_hole's_images_already_included_eV": 0.0}}, {"line": "Si 2p3/2", "atom": "Si7", "which_is": "surface Si bonded to 4 Ni and Si, and to Cl of the species", "atoms_like_it_with_itself": 1, "bond_lengths_ang": {"Ni": [2.26, 2.38, 2.41, 2.43], "Si": [2.47], "species Cl": [2.09]}, "height_over_the_clean_face's_outermost_heavy_atom_ang": 0.1, "binding_energy_eV": {"r²SCAN": 99.84, "RPBE": 99.89, "PBEsol": 100.0}, "shifts": [{"from": "the substrate's own line", "eV": {"r²SCAN": 0.27, "RPBE": 0.22, "PBEsol": 0.23}, "initial-state_part_in_r²SCAN_eV": 0.18, "final-state_part_in_r²SCAN_eV": 0.09}], "in_r²SCAN": {"bader_charge_without_and_with_the_hole_e": [0.88, 0.1], "correction_for_the_hole's_images_already_included_eV": 0.0}}], "agreement_of_the_functionals": {"shifts_whose_sign_they_agree_on": 8, "shifts_whose_sign_they_disagree_on": 0, "their_mean_span": "0.11 eV, or 6% of the shifts' mean size"}, "clean_face's_top_atoms'_binding_energies_in_r²SCAN_eV": ["Si bonded to 4 Ni and Si, 0.0 Å deep: 98.99", "Ni bonded to 4 Si, 0.0 Å deep: 852.90", "Si bonded to 5 Ni, 0.0 Å deep: 99.49", "Ni bonded to 5 Si, 0.1 Å deep: 852.82", "Ni bonded to 6 Si, 1.4 Å deep: 853.49", "Si bonded to 6 Ni and Si, 1.7 Å deep: 99.35", "Ni bonded to 6 Si, 2.0 Å deep: 853.55"], "structure": {"about": "In Å, with z along the outward normal. The atoms with lines are numbered, and the rest of the species and the slab's nearest atoms follow.", "cell_ang": [[10.179, 0.0, 0.0], [0.0, 11.095, 0.0], [0.0, 0.0, 21.0]], "atoms": ["Si1 0.00 0.00 0.00", "Cl2 5.25 -0.29 -0.19", "Cl3 -0.26 2.10 0.13", "Cl4 -1.32 -0.74 1.37", "Ni5 0.44 3.14 -2.06", "Si6 -0.40 -0.93 -2.11", "Si7 4.73 -0.97 -2.10", "Cl 1.91 -0.33 0.68", "Si 1.39 4.10 -3.84", "Si 2.19 1.75 -2.30", "Ni 3.00 -2.43 -2.23", "Ni -2.09 -2.45 -2.21", "Si -0.99 2.31 -3.63", "Ni -1.97 0.08 -3.55", "Ni 3.14 0.05 -3.55", "Si -0.27 5.41 -2.22", "Ni 0.58 0.65 -3.63", "Ni 5.58 -3.22 -2.35", "Ni 5.67 0.64 -3.66", "Ni 0.49 -3.19 -2.32", "Si 6.59 -1.56 -3.62", "Si 1.47 -1.54 -3.62", "Ni -2.07 3.92 -2.32", "Ni 3.06 3.89 -2.33", "Si -1.10 -3.42 -3.90", "Si 3.98 -3.44 -3.91", "Si -0.37 -0.47 -5.41", "Si 4.72 -0.48 -5.42", "Ni 0.51 2.68 -5.45", "Si -2.95 1.74 -2.26"]}, "run_times": ["the ground state of a slab in VASP, in PBEsol and then RPBE and then r²SCAN (85 atoms): 1,439 s on 16 vCPUs (AMD EPYC).", "a core hole of a slab in VASP, in PBEsol and then RPBE and then r²SCAN, 7 runs (85 atoms): 1,074 to 2,536 s each on 16 vCPUs (AMD EPYC, Intel Xeon)."]}